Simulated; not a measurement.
{"reaction": "[Au(H₂O)₄]³⁺ + C₂H₄NO₂⁻ ⇌ [Au(C₂H₅NO₂)(OH)(H₂O)₂]²⁺ + H₂O", "what": "Binding of C₂H₄NO₂⁻, to give Au(III) with 1 × glycinate, at a net charge of +2", "ligand": {"name": "glycinate", "as_a_neutral_molecule": "C₂H₅NO₂", "SMILES_without_its_movable_protons,_and_with_its_donors_numbered": "[NH2:1]CC([O-:2])=[O:3]"}, "about": "An equilibrium in water at 25 °C and infinite dilution, of the sort that decides what wet etches, cleans and polishes dissolve and keep in solution. A complex here has one central atom, and is given in its lowest form found, with whatever number of bound waters that has. Ions and ligands are crossed to fill series, so many of these species would really precipitate, polymerise or react further, or form too slowly to be seen, and none of that is considered.", "series": ["Binding of C₂H₄NO₂⁻, to give M(III) with 1 × glycinate, at a net charge of +2", "Binding of L, with a charge of −1, to give Au(III) with 1 × L, at a net charge of +2", "Binding of C₂H₄NO₂⁻, to give Au(III) with n × glycinate, at a net charge of +3 − n"], "method": {"solvent": "There are two models of the water, both inside a continuum. The fuller one gives each solute 12 explicit outer waters, beyond any that are bound to its centre. The other has no outer waters. The continuum has no hydrogen bonds, and hydrates small or highly charged ions too weakly, so without outer waters a reaction that neutralises charge is often too favourable by many powers of ten.", "structures": "The learned potential OrbMol-v2, with a cheap continuum and corrections from DFT, searched the number of bound waters, the donors, the protons' places, the shape and the conformation. The lowest forms were then relaxed in B3LYP-D4 by PySCF, in C-PCM water with SMD's radii, with def2-SVP on H to F, def2-TZVP on heavier atoms (less the main groups' f functions), and diffuse functions on N, chalcogens and halogens. They were ranked by their free energy in ωB97M-V, the main method, less 8 kJ/mol for each bound water, which is our estimate of its gain from outer waters. The lowest was given outer waters, as were any close second and any likely form with one or two more bound waters, which may last only among outer ones. The lowest of those was then taken, by that method and the potential's vibrations, or by DFT's own where those were in doubt. It's used in every method. The model with no outer waters uses the form from which that cluster was begun, which needn't be its own lowest. Except under its clusters, a species is described below as it is with no outer waters.", "outer_waters": "The learned potential searched about 250 arrangements of the outer waters on that form, and B3LYP-D4 relaxed the whole of the likeliest cluster in which the solute keeps its protons and ligands. Its vibrations are from one-sided differences of DFT's forces, less the potential's estimate of their anharmonic error. A solute X has the chemical potential of X(H₂O)₁₂, less that of (H₂O)₁₂ at a twelfth of the liquid's concentration. One minimum so stands for the liquid's many arrangements. Bound waters may come off as it relaxes, which leaves more than 12 outer ones, and those further ones are subtracted at water's own chemical potential. The solute's conformation isn't searched again among the waters, so it may keep an inner hydrogen bond that they would really open. A free ligand, or an ion with only water's ligands, usually has the mean of two or three independent searches. Any CCSD(T) value with outer waters is ωB97M-V's, plus what CCSD(T) changes in the reaction without them, in which each proton is for this counted as H₃O⁺ less H₂O. There is none if a species has another form among the waters.", "free_energies": "All methods share the terms for nuclear motion: a rigid rotor with B3LYP-D4's unscaled harmonic vibrations, from differences of its forces, with Grimme's free-rotor entropy for modes under about 100 cm⁻¹. Small imaginary wavenumbers, which waters' nearly free turns often give, count as real. The terms include the spin's multiplicity and the symmetry number, which for a complex and its clusters is that of its donors on the nearest ideal polyhedron, halved if it's chiral and its ligand isn't. A linear complex has the whole molecule's, if that is larger. Other forms, conformers and orbital degeneracy aren't counted. Solutes are at 1 mol/L, and water is the pure liquid.", "energies": "Final energies are single points by PySCF, in the def2-TZVPD basis with density fitting, in SMD's continuum of water at 25 °C, with SMD18's radii for Br and I and at least 2 Å for each metal. Elements past Kr have def2's scalar-relativistic core potentials, and there is no other relativity, no spin–orbit coupling and no counterpoise correction. The second continuum is C-PCM, with 1.2 times the van der Waals radii (1.32 Å for H, and at least 2.4 Å for metals) and no surface tensions. The values in a vacuum are on the same structures. There most ions with two or more negative charges don't bind their last electrons, which only the basis holds in. CCSD(T) is a composite estimate of its basis limit in a vacuum, with ωB97M-V's solvation energy added: Hartree–Fock in quadruple zeta, MP2's correlation extrapolated from triple and quadruple zeta (both by PySCF), and Psi4's DLPNO-CCSD(T) less its local MP2 in triple zeta, with its normal cut-offs, but for a tight one on pairs and looser ones on triples. The bases are jun-cc-pV(n+d)Z for H, B to F and Al to Cl, cc-pwCVnZ for the d block, and aug-cc-pwCVnZ less its highest diffuse shell for the heavier p block, with core potentials from Cu on. The d block's outer cores and the heavier p block's d shells are correlated, and other cores are frozen. On 14 small reactions of ours, the local approximation was 0.014 eV (0.6% of their mean size) from canonical CCSD(T) on average, and at most 0.04 eV (3%), and bound every complex a little too weakly.", "water": "With outer waters, a water molecule's chemical potential is the step from (H₂O)₁₂ to (H₂O)₁₃, by the means of about 16 searches of each. Without them, it's that of one molecule in the continuum, at 55.34 mol/L.", "properties": "Charges, spins and Wiberg's bond orders are of ωB97M-V's orbitals in SMD, in intrinsic atomic orbitals that are built on the free atoms' Hartree–Fock orbitals. The frontier levels are that calculation's too, where the lowest empty one is often a diffuse state, and the dipole is about the centre of mass.", "tests": "Of 464 species that were searched again with twice the starts, 13 came out over 14 kJ/mol lower with outer waters, which is 2.5 powers of ten in a constant, and 13 as much higher. The largest fall was 25 kJ/mol. Of 925 searches of outer waters on ions that had several, 1 ended over 25 kJ/mol above their middle one, or the lower of two. Such a stray is left out, but wouldn't be noticed in a complex with a ligand, which nearly always has only one. In 189 reactions with no outer waters, ωB97M-V/def2-QZVPPD was 2.9 kJ/mol from the main method on average (4.2% of their free energies' mean size). In 189 reactions with no outer waters, ωB97M-V by Psi4 was 0.9 kJ/mol from the main method on average (1.3% of their free energies' mean size).", "runs": "The runs below include those on rival forms, whose warnings needn't apply to the forms that are used."}, "doubts": ["Some of these results are doubtful; see the notes after them."], "results": [{"model": "with 12 outer waters", "equation": "[Au(H₂O)₄]³⁺ + C₂H₄NO₂⁻ ⇌ [Au(C₂H₅NO₂)(OH)(H₂O)₂]²⁺ + H₂O", "known_error": "Against 553 binding constants that were measured, or follow from measured constants, ωB97M-V's values with 12 outer waters were 2.5 powers of ten off on average (50% of their mean size), with a mean error of +1.8. The other methods' average misses were: PBE0-D3(BJ) 3.3, r²SCAN-D4 2.9, CCSD(T) 2.5 (on 131). Between like-charged cases that differ only in the ion or the ligand, the 2741 changes were off by 67% of their measured mean size, and 92% of the 1754 of a power of ten or more had the right sign. Within one oxidation state, the 2708 changes were off by 67% of their measured mean size, and 92% of the 1736 of a power of ten or more had the right sign. The check of ωB97M-V, whose marks were 2 powers of ten, 50% and 85%, was missed. For the 172 with a ligand that we class, like this one, as binding by two donors, the mean error was +2.3, with a standard deviation of 1.8. For the 51 with this case's charges, the mean error was +0.3, with a standard deviation of 2.1. For the 20 with this ligand, the mean error was +0.5, with a standard deviation of 1.9. Too few have this ion to give an error for those.", "scatter": "Independent searches of one solute's outer waters scatter by about 6 kJ/mol, which here is a standard deviation of about 1.3 in the value.", "log₁₀ K of binding": {"ωB97M-V": 19.4, "PBE0-D3(BJ)": 18.8, "r²SCAN-D4": 17.2, "CCSD(T)": 23.8}, "agreement": "The 4 methods agree in sign, and span 6.6, or 34% of ωB97M-V's value. They share the structures and the model of the water, whose errors aren't in that spread."}, {"model": "with no outer waters", "equation": "[Au(H₂O)₄]³⁺ + C₂H₄NO₂⁻ ⇌ [Au(C₂H₅NO₂)(OH)(H₂O)₂]²⁺ + H₂O", "known_error": "Against 553 binding constants that were measured, or follow from measured constants, ωB97M-V's values with no outer waters were 9.3 powers of ten off on average (185% of their mean size), with a mean error of +9.3. The other methods' average misses were: PBE0-D3(BJ) 10.0, r²SCAN-D4 10.1, LC-ωPBE-D3(BJ) 10.4, CCSD(T) 9.1 (on 188). Between like-charged cases that differ only in the ion or the ligand, the 2741 changes were off by 121% of their measured mean size, and 93% of the 1754 of a power of ten or more had the right sign. Within one oxidation state, the 2708 changes were off by 120% of their measured mean size, and 93% of the 1736 of a power of ten or more had the right sign. The check of ωB97M-V, whose marks were 2 powers of ten, 50% and 85%, was missed. For the 172 with a ligand that we class, like this one, as binding by two donors, the mean error was +9.8, with a standard deviation of 4.6. For the 51 with this case's charges, the mean error was +10.5, with a standard deviation of 5.4. For the 20 with this ligand, the mean error was +7.0, with a standard deviation of 3.0. Too few have this ion to give an error for those.", "log₁₀ K of binding": {"ωB97M-V": 42.6, "PBE0-D3(BJ)": 44.5, "r²SCAN-D4": 44.4, "LC-ωPBE-D3(BJ)": 43.1, "CCSD(T)": 47.0}, "agreement": "The 5 methods agree in sign, and span 4.4, or 10% of ωB97M-V's value. They share the structures and the model of the water, whose errors aren't in that spread.", "in_another_continuum": {"ωB97M-V in C-PCM": 60.7}}], "free_energy's_parts_kJ_per_mol": {"ωB97M-V energy in a vacuum": -1742.2, "ωB97M-V SMD solvation": 1483.7, "B3LYP-D4 nuclear motion, with spin and symmetry": 15.5, "total with no outer waters": -243.0, "ωB97M-V change to the model with outer waters": 132.5, "total with 12 outer waters": -110.5}, "species": [{"species": "[Au(H₂O)₄]³⁺", "spin": "singlet", "spins_tried": ["singlet"], "coordination_number": 4, "shape": "square planar", "bonds_to_the_centre": [{"donor": "H₂O", "B3LYP-D4_lengths_Å": [2.005, 2.006, 2.009, 2.01], "ωB97M-V_bond_orders": [0.42, 0.42, 0.41, 0.41]}], "ωB97M-V_charges_e": {"Au": 1.64, "H₂O, on average": 0.34}, "most_positive_proton": {"on": "O", "ωB97M-V_charge_e": 0.486, "B3LYP-D4_bond_length_Å": 0.983}, "ωB97M-V_levels_eV": {"highest filled": -14.018, "lowest empty": -3.319}, "ωB97M-V_dipole_D": 3.9, "ωB97M-V_SMD_solvation_energy_kJ_per_mol": -2178.4, "CCSD_T1_diagnostic": 0.0157, "B3LYP-D4_zero_point_energy_kJ_per_mol": 276.8, "B3LYP-D4_symmetric_stretch_of_the_bonds_to_the_centre_cm⁻¹": 516, "symmetry_number": 8, "searched": {"relaxations by the learned potential": 264, "constitutions ranked by DFT": 4, "forms that DFT began to relax": 7}, "its_clusters_with_outer_waters": [{"hydrogen_bonds_given_to_the_outer_waters": 8, "hydrogen_bonds_taken_from_them": 1, "ωB97M-V_charge_on_them_e": 1.13, "B3LYP-D4_bonds_to_the_centre_Å": {"H₂O": [1.992, 2.002, 2.002, 2.007]}, "ωB97M-V_chemical_potential_less_that_with_no_outer_waters_kJ_per_mol": -177.4}, {"hydrogen_bonds_given_to_the_outer_waters": 8, "hydrogen_bonds_taken_from_them": 0, "ωB97M-V_charge_on_them_e": 1.13, "B3LYP-D4_bonds_to_the_centre_Å": {"H₂O": [1.994, 1.999, 1.999, 2.001]}, "ωB97M-V_chemical_potential_less_that_with_no_outer_waters_kJ_per_mol": -181.1}, {"hydrogen_bonds_given_to_the_outer_waters": 8, "hydrogen_bonds_taken_from_them": 1, "ωB97M-V_charge_on_them_e": 1.11, "B3LYP-D4_bonds_to_the_centre_Å": {"H₂O": [1.993, 2.0, 2.009, 2.01]}, "ωB97M-V_chemical_potential_less_that_with_no_outer_waters_kJ_per_mol": -176.1}]}, {"species": "C₂H₄NO₂⁻", "spin": "singlet", "most_positive_proton": {"on": "N", "ωB97M-V_charge_e": 0.298, "B3LYP-D4_bond_length_Å": 1.021}, "ωB97M-V_most_negative_donor's_charge_e": -0.8, "ωB97M-V_levels_eV": {"highest filled": -9.152, "lowest empty": 1.204}, "ωB97M-V_dipole_D": 8.14, "ωB97M-V_SMD_solvation_energy_kJ_per_mol": -314.9, "CCSD_T1_diagnostic": 0.0159, "B3LYP-D4_zero_point_energy_kJ_per_mol": 174.2, "symmetry_number": 1, "searched": {"relaxations by the learned potential": 132, "constitutions ranked by DFT": 1, "forms that DFT began to relax": 1}, "its_clusters_with_outer_waters": [{"hydrogen_bonds_given_to_the_outer_waters": 0, "hydrogen_bonds_taken_from_them": 6, "ωB97M-V_charge_on_them_e": -0.44, "ωB97M-V_chemical_potential_less_that_with_no_outer_waters_kJ_per_mol": -21.5}, {"hydrogen_bonds_given_to_the_outer_waters": 0, "hydrogen_bonds_taken_from_them": 6, "ωB97M-V_charge_on_them_e": -0.46, "ωB97M-V_chemical_potential_less_that_with_no_outer_waters_kJ_per_mol": -17.7}, {"hydrogen_bonds_given_to_the_outer_waters": 0, "hydrogen_bonds_taken_from_them": 5, "ωB97M-V_charge_on_them_e": -0.42, "ωB97M-V_chemical_potential_less_that_with_no_outer_waters_kJ_per_mol": -10.9}]}, {"species": "[Au(C₂H₅NO₂)(OH)(H₂O)₂]²⁺", "spin": "singlet", "spins_tried": ["singlet"], "coordination_number": 4, "shape": "square planar", "opposite_each_other": ["H₂O and OH", "H₂O and amine N of C₂H₅NO₂"], "bonds_to_the_centre": [{"donor": "amine N of C₂H₅NO₂", "B3LYP-D4_lengths_Å": [2.029], "ωB97M-V_bond_orders": [0.51]}, {"donor": "OH", "B3LYP-D4_lengths_Å": [1.943], "ωB97M-V_bond_orders": [0.63]}, {"donor": "H₂O", "B3LYP-D4_lengths_Å": [2.064, 2.082], "ωB97M-V_bond_orders": [0.29, 0.27]}], "ωB97M-V_charges_e": {"Au": 1.47, "C₂H₅NO₂": 0.5, "OH": -0.44, "H₂O, on average": 0.24}, "the_ligands'_movable_protons_are_on": {"carboxyl O": 1}, "most_positive_proton": {"on": "O", "ωB97M-V_charge_e": 0.466, "B3LYP-D4_bond_length_Å": 0.978}, "ωB97M-V_levels_eV": {"highest filled": -11.359, "lowest empty": -1.749}, "ωB97M-V_dipole_D": 10.82, "ωB97M-V_SMD_solvation_energy_kJ_per_mol": -978.9, "CCSD_T1_diagnostic": 0.0155, "B3LYP-D4_zero_point_energy_kJ_per_mol": 391.2, "symmetry_number": 1, "searched": {"relaxations by the learned potential": 176, "constitutions ranked by DFT": 13, "forms that DFT began to relax": 9}, "other_forms": [{"form": "[Au(C₂H₄NO₂)(H₂O)₂]²⁺", "spin": "singlet", "shape": "square planar", "donors": {"amine N of C₂H₄NO₂": 1, "carboxyl O of C₂H₄NO₂": 1, "H₂O": 2}, "free_energy_above_it_with_no_outer_waters_kJ_per_mol": {"ωB97M-V": -11.6, "PBE0-D3(BJ)": -13.4, "r²SCAN-D4": -14.8, "LC-ωPBE-D3(BJ)": -15.9}}, {"form": "[Au(C₂H₅NO₂)(OH)(H₂O)]²⁺", "spin": "singlet", "shape": "square planar", "donors": {"amine N of C₂H₅NO₂": 1, "carboxyl O of C₂H₅NO₂": 1, "H₂O": 1, "OH": 1}, "the_ligands'_movable_protons_are_on": {"carboxyl O": 1}, "free_energy_above_it_with_no_outer_waters_kJ_per_mol": {"ωB97M-V": -0.7, "PBE0-D3(BJ)": -0.4, "r²SCAN-D4": 1.4, "LC-ωPBE-D3(BJ)": -3.4}}], "B3LYP-D4_harmonic_wavenumbers_cm⁻¹": "38 59 88 121 137 150 159 186 191 237 250 283 446 455 473 478 502 548 616 622 636 654 674 788 839 855 902 989 1072 1140 1170 1214 1237 1327 1354 1394 1466 1560 1583 1588 1759 3077 3150 3413 3471 3578 3660 3668 3682 3731 3736", "B3LYP-D4_atoms_Å": "Au 0.000 0.000 0.000; N 0.854 -0.825 1.645; C -0.043 -1.213 2.754; C -0.603 -0.013 3.484; O -0.325 1.142 3.222; O -1.419 -0.381 4.456; H 1.585 -0.176 1.973; H 1.343 -1.667 1.307; H -0.859 -1.841 2.371; H 0.540 -1.815 3.470; O 0.543 1.776 0.571; O -0.790 0.864 -1.700; O -0.591 -1.853 -0.741; H -1.758 0.402 4.933; H 0.318 1.824 1.525; H -1.000 1.808 -1.553; H -1.619 0.433 -1.989; H 0.161 -2.456 -0.906; H -1.195 -2.328 -0.137", "forms_compared_with_outer_waters": {"about": "Each is from its own search, and as DFT left it. Their free energies are by ωB97M-V and the learned potential's vibrations, and are unsure by about 10 kJ/mol. ", "forms": [{"form": "[Au(C₂H₅NO₂)(OH)(H₂O)₂]²⁺", "spin": "singlet", "shape": "square planar", "donors": {"amine N of C₂H₅NO₂": 1, "OH": 1, "H₂O": 2}, "the_ligands'_movable_protons_are_on": {"carboxyl O": 1}, "free_energy_kJ_per_mol": 0}, {"form": "[Au(C₂H₄NO₂)(H₂O)₂]²⁺", "spin": "singlet", "shape": "square planar", "donors": {"amine N of C₂H₄NO₂": 1, "carboxyl O of C₂H₄NO₂": 1, "H₂O": 2}, "free_energy_kJ_per_mol": 7}]}, "its_clusters_with_outer_waters": [{"hydrogen_bonds_given_to_the_outer_waters": 6, "hydrogen_bonds_taken_from_them": 3, "ωB97M-V_charge_on_them_e": 0.55, "B3LYP-D4_bonds_to_the_centre_Å": {"amine N of C₂H₅NO₂": [2.037], "OH": [1.971], "H₂O": [2.034, 2.036]}, "ωB97M-V_chemical_potential_less_that_with_no_outer_waters_kJ_per_mol": -71.4}], "the_first_cluster's_B3LYP-D4_atoms_Å": "Au 0.000 0.000 0.000; N 0.840 -1.191 1.423; C -0.085 -1.719 2.439; C -0.721 -0.614 3.254; O -0.373 0.560 3.162; O -1.664 -1.047 4.048; H 1.576 -0.630 1.871; H 1.338 -1.983 0.929; H -0.865 -2.321 1.956; H 0.476 -2.378 3.122; O 1.007 1.510 0.770; O -0.782 1.268 -1.388; O -1.006 -1.532 -0.883; H -2.092 -0.290 4.588; H 0.754 1.523 1.714; H -1.153 2.115 -0.920; H -1.567 0.883 -1.909; H -0.733 -2.486 -0.659; H -2.007 -1.453 -0.714; O -2.905 0.463 -2.644; H -3.298 -0.152 -1.981; H -2.734 -0.081 -3.429; O -3.540 -1.186 -0.538; H -4.112 -1.967 -0.591; H -3.718 -0.759 0.350; O -3.952 -0.037 1.833; H -3.623 -0.626 2.529; H -3.442 0.800 1.954; O -2.866 0.788 5.420; H -2.262 1.449 5.794; H -3.448 1.293 4.827; O -2.422 2.244 2.202; H -1.663 1.812 2.647; H -2.787 2.861 2.856; O -1.170 -5.460 -2.624; H -1.952 -5.093 -3.066; H -0.483 -5.463 -3.310; O 2.888 -1.144 -1.755; H 2.113 -0.796 -2.221; H 3.139 -0.435 -1.112; O 2.191 -3.144 0.014; H 2.439 -2.516 -0.708; H 1.373 -3.591 -0.290; O 3.576 0.719 0.150; H 2.711 1.098 0.433; H 4.091 1.472 -0.177; O -1.688 3.348 -0.225; H -1.954 3.024 0.669; H -0.844 3.838 -0.083; O -0.396 -4.005 -0.483; H -0.696 -4.551 -1.259; H -0.796 -4.406 0.304; O 0.929 4.151 0.005; H 1.045 3.207 0.267; H 1.235 4.666 0.767"}], "notes_on_the_results": {"doubts": ["[Au(C₂H₅NO₂)(OH)(H₂O)₂]²⁺: In a cluster with outer waters: It has an imaginary wavenumber of 136i cm⁻¹, which was counted as real, so it may not be a minimum."]}, "run_times": ["a search by a learned potential (OrbMol-v2, with a cheap continuum), with single points by B3LYP-D4 in C-PCM water in PySCF, 3 runs (3 to 13 atoms): 18 to 87 s each on 8 vCPUs (AMD EPYC, Intel Xeon).", "relaxation of the likeliest forms by B3LYP-D4 in C-PCM water, in PySCF, 3 runs (3 to 13 atoms): 17 to 356 s each on 4 vCPUs (AMD EPYC).", "a search by a learned potential (OrbMol-v2, with a cheap continuum), with single points and forces by B3LYP-D4 in C-PCM water in PySCF, 2 runs (16 to 19 atoms): 75 to 340 s each on 8 vCPUs (AMD EPYC, Intel Xeon).", "relaxation of the likeliest forms by B3LYP-D4 in C-PCM water, in PySCF, 2 runs (16 to 19 atoms): 182 to 520 s each on 8 vCPUs (AMD EPYC).", "vibrations by B3LYP-D4 in C-PCM water, in PySCF, 3 runs (3 to 13 atoms): 5 to 308 s each on 4 vCPUs (AMD EPYC, Intel Xeon).", "def2-TZVPD single points in PySCF, in four functionals in SMD water, and in ωB97M-V also in C-PCM and a vacuum, 9 runs (3 to 19 atoms): 11 to 475 s each on 4 vCPUs (AMD EPYC).", "a search of outer waters by a learned potential (OrbMol-v2, with a cheap continuum), 8 runs (45 to 55 atoms): 558 to 1,324 s each on 32 vCPUs (AMD EPYC, Intel Xeon).", "relaxation with outer waters by B3LYP-D4 in C-PCM water, in PySCF, 8 runs (45 to 55 atoms): 525 to 1,330 s each on 16 vCPUs (AMD EPYC).", "vibrations with outer waters by B3LYP-D4 in C-PCM water, in PySCF, 11 runs (45 to 55 atoms): 932 to 3,494 s each on 32 vCPUs (AMD EPYC, Intel Xeon).", "def2-TZVPD single points in PySCF, in three functionals in SMD water, 7 runs (45 to 52 atoms): 602 to 1,643 s each on 16 vCPUs (AMD EPYC, Intel Xeon).", "vibrations by B3LYP-D4 in C-PCM water, in PySCF, 3 runs (16 to 19 atoms): 154 to 450 s each on 16 vCPUs (AMD EPYC, Intel Xeon).", "def2-TZVPD single points in PySCF, in three functionals in SMD water (55 atoms): 847 s on 32 vCPUs (Intel Xeon)."]}